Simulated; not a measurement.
{"subject": "A step of wet etching: the Si–Si bond of Si(SiH₃)₂(OH)–SiH₃, attacked in water by OH⁻, with no further water molecules", "context": "The cluster is a free molecule that stands for one site of silicon, with no lattice to hold it. The etchant is met in TMAH, KOH and ammonia baths. Clusters and etchants are crossed systematically, so this needn't be a workable etch, and one step's rate isn't a film's etch rate.", "cluster_smiles": "O[Si:1]([SiH3])([SiH3])[SiH3:2]", "etchant_smiles": "[OH-:3]", "numbered_atoms": "1 is the centre, 2 leaves it, and 3 or an atom like it attacks. Protons on N, O, S and halogens are free to move, so the names are of the starting forms.", "total_charge": -1, "method": {"search": "A learned potential (OrbMol-v2), with a correction for the solvent that we fitted to DFT, searched at random for the complexes, intermediates and saddles, with protons passing directly or by way of the other molecules. It kept only paths on which the named etchant breaks the named bond, though a water may bind the centre too, and which leave the cluster's other bonds whole. So an attack by another of the molecules, on another bond or on a capping group may be faster. Most of that search ran on a quicker network that we taught to copy the potential, which then refined the lowest. All structures are closed shells, so no path by way of radicals, or of the solid's own electrons and holes, was searched.", "structures_and_vibrations": "B3LYP-D4 in PySCF, in a C-PCM continuum of water with SMD's radii (but at least 2 Å for metals), then converged the lowest candidates, followed each saddle downhill to both its ends by relaxations in short steps, and gave the vibrations, by differences of its forces. Its basis is def2-SVP on H to F, and def2-TZVP on heavier atoms without the main groups' f functions, with diffuse functions on N, chalcogens and halogens. Every structure, vibration and energy here is from DFT or beyond. ", "energies": "Final energies are single points by PySCF, in the def2-TZVPD basis with density fitting, in SMD's continuum of water at 25 °C, with SMD18's radii for Br and I and at least 2 Å for each metal. Elements past Kr have def2's scalar-relativistic core potentials, and there is no other relativity, no spin–orbit coupling and no counterpoise correction. The second continuum is C-PCM, with 1.2 times the van der Waals radii (1.32 Å for H, and at least 2.4 Å for metals) and no surface tensions. The values in a vacuum are on the same structures. There most ions with two or more negative charges don't bind their last electrons, which only the basis holds in. CCSD(T) is a composite estimate of its basis limit in a vacuum, with ωB97M-V's solvation energy added: Hartree–Fock in quadruple zeta, MP2's correlation extrapolated from triple and quadruple zeta (both by PySCF), and Psi4's DLPNO-CCSD(T) less its local MP2 in triple zeta, with its normal cut-offs, but for a tight one on pairs and looser ones on triples. The bases are jun-cc-pV(n+d)Z for H, B to F and Al to Cl, cc-pwCVnZ for the d block, and aug-cc-pwCVnZ less its highest diffuse shell for the heavier p block, with core potentials from Cu on. The d block's outer cores and the heavier p block's d shells are correlated, and other cores are frozen. On 14 small reactions of ours, the local approximation was 0.014 eV (0.6% of their mean size) from canonical CCSD(T) on average, and at most 0.04 eV (3%), and bound every complex a little too weakly.", "charges_and_bond_orders": "Charges, Wiberg's bond orders (both in intrinsic atomic orbitals) and frontier levels are ωB97M-V's in SMD. Atoms are numbered by their lines in that point's own structure, and angles are in degrees.", "free_energies": "A free energy adds to each method's energy the zero-point and thermal terms of a rigid rotor and harmonic oscillator, with Grimme's free-rotor entropy for soft modes, at 1 mol/L. Each state is the lowest arrangement that was found for it, with no symmetry number or entropy of conformers, so values are for one bond. Changes of conformer and of hydrogen bonds, the moves of protons away from an intermediate's centre or within the reactants' and products' complexes, and a metal's uptake of water are all taken to be fast.", "barriers_and_rates": "The barrier is the largest rise in free energy along the path, from the separate reactants, their complex, or any intermediate that is reached before that rise's top. B3LYP-D4, with estimated thermal terms, judges which minima off the path are so reached. But where such a minimum seemed deep enough to raise the barrier, and its way in lay within about 30 kJ/mol of that top, ωB97M-V at 25 °C settles it for all methods. Every method's barrier is along the path that is lowest by ωB97M-V, which needn't be its own lowest. Rates are Eyring's, with no tunnelling or recrossing. The continuum is that of pure water at 25 °C at every temperature, which is a rough stand-in for a hot or concentrated bath, and its own entropy is counted in the energy. Bringing molecules together costs a gas's entropy here, so a barrier from the separate reactants probably grows too fast with temperature, by roughly 15 kJ/mol in 100 K, and these rates give no reliable activation energy."}, "known_errors": "These calculations missed their check against measurements, in every method. On 31 measured rates of molecules in water, ωB97M-V's barriers are 13 kJ/mol (17%) off on average, which is over a hundredfold in rate. It orders 49 of 53 clearly different pairs of molecules' rates rightly, but its differences are about as far off as the measured ones are large. Against 19 etch rates of Si, Ge and their compounds, each taken as one site's barrier, it's 27 kJ/mol (30%) off, and orders only 16 of 21 clear pairs rightly, so it doesn't predict selectivities. Its 22 activation energies are 30 kJ/mol (51%) too low on average. No molecule tested an oxidation, fluoride's attack on Si, or any bond of Si or Ge but Si–O, and nothing tested HfO₂, ZrO₂, a low-k film or any III–V compound but AlN. For Si–Si and Si–H bonds, ωB97M-V's barriers are 4 kJ/mol (5%) off on average against five etch rates of silicon, in baths with no oxidant. The continuum alone hydrates a small ion too weakly, so with few waters the separate reactants lie too high, by tens of kJ/mol where there are none, and the levels above them are too low. The barrier can still be much higher, with so little water to carry a proton or hydrate the group that leaves. Water's own path also runs in such a bath, so a barrier above water's doesn't mean that this etchant slows the step. In our own tests, three new searches in place of the one, with an earlier and less thorough way of following them up, moved 102 barriers by 4 kJ/mol (6%) on average, 13 of them by over 10, and by at most 26. Converging and vibrating the structures again in a triple-zeta basis on every atom moved 21 smaller cases' barriers by 1.2 kJ/mol (1.4%) on average, and by at most 4. The forces leave out the grid's response. Adding it, on a finer grid, moved 34 structures' free energies by 0.3 kJ/mol on average (0.4% of a typical barrier), and by at most 3.", "separate_reactants": {"about": "The zero of every level is the cluster alone at 1 mol/L, and the etchant together with its waters at 1 mol/L, each in the continuum.", "cluster": {"centre": "Si2", "centre's_charge": 0.52, "centre's_neighbours": [{"atoms": "Si2–Si5", "group": "SiH₃, which leaves", "length_ang": 2.355, "bond_order": 0.95, "charge": 0.36}, {"atoms": "Si2–O1", "group": "OH", "length_ang": 1.682, "bond_order": 0.74, "charge": -0.9, "hydrogen_bonds_accepted": 0, "angle_from_the_leaving_atom": 111}, {"atoms": "Si2–Si3", "group": "SiH₃", "length_ang": 2.348, "bond_order": 0.97, "charge": 0.39, "angle_from_the_leaving_atom": 110}, {"atoms": "Si2–Si4", "group": "SiH₃", "length_ang": 2.355, "bond_order": 0.95, "charge": 0.36, "angle_from_the_leaving_atom": 109}], "highest_filled_eV": -9.275, "lowest_empty_eV": 0.667}, "etchant_with_its_waters": {"molecules": "OH⁻", "highest_filled_eV": -9.125}}, "mechanism": "associative: the centre takes a new group, and the bond breaks afterwards", "lowest_path_found": [{"point": "the reactants' complex", "molecules": "Si₄H₉O⁻ + H₂O", "free_energy_at_25_C_kJ_per_mol": {"ωB97M-V": -53.3, "PBE0-D3(BJ)": -59.1, "r²SCAN-D4": -65.6, "LC-ωPBE-D3(BJ)": -49.5, "CCSD(T)": -55.6, "ωB97M-V in C-PCM": -76.4}, "energy_without_thermal_terms_by_ωB97M-V_kJ_per_mol": -86.5, "centre": "Si2", "centre's_charge": 0.62, "centre's_neighbours": [{"atoms": "Si2–Si5", "group": "SiH₃, which leaves", "length_ang": 2.366, "bond_order": 0.91, "charge": 0.29}, {"atoms": "Si2–O1", "group": "O", "length_ang": 1.606, "bond_order": 0.96, "charge": -1.14, "hydrogen_bonds_accepted": 1, "angle_from_the_leaving_atom": 114}, {"atoms": "Si2–Si3", "group": "SiH₃", "length_ang": 2.365, "bond_order": 0.91, "charge": 0.3, "angle_from_the_leaving_atom": 105}, {"atoms": "Si2–Si4", "group": "SiH₃", "length_ang": 2.367, "bond_order": 0.91, "charge": 0.28, "angle_from_the_leaving_atom": 104}]}, {"point": "saddle 1", "what": "Between the two ends of its descents, Si2–O6 forms and H7 moves from O6 to O1.", "unstable_mode_per_cm": "194i", "that_mode_mostly_changes": ["Si2–O6", "O6–H7"], "free_energy_at_25_C_kJ_per_mol": {"ωB97M-V": 4.8, "PBE0-D3(BJ)": 7.6, "r²SCAN-D4": 0.1, "LC-ωPBE-D3(BJ)": 12.7, "CCSD(T)": 10.7, "ωB97M-V in C-PCM": -20.1}, "energy_without_thermal_terms_by_ωB97M-V_kJ_per_mol": -33.9, "centre": "Si2", "centre's_charge": 0.6, "centre's_neighbours": [{"atoms": "Si2–Si5", "group": "SiH₃, which leaves", "length_ang": 2.345, "bond_order": 0.94, "charge": 0.34}, {"atoms": "Si2–O1", "group": "OH", "length_ang": 1.686, "bond_order": 0.72, "charge": -0.93, "hydrogen_bonds_accepted": 0, "angle_from_the_leaving_atom": 117}, {"atoms": "Si2–Si3", "group": "SiH₃", "length_ang": 2.376, "bond_order": 0.9, "charge": 0.29, "angle_from_the_leaving_atom": 103}, {"atoms": "Si2–Si4", "group": "SiH₃", "length_ang": 2.339, "bond_order": 0.94, "charge": 0.35, "angle_from_the_leaving_atom": 112}, {"atoms": "Si2–O6", "group": "OH", "length_ang": 2.444, "bond_order": 0.15, "charge": -1.1, "hydrogen_bonds_accepted": 0, "angle_from_the_leaving_atom": 83}], "other_changing_bonds": [{"atoms": "O6–H7", "length_ang": 1.789, "bond_order": 0.09}]}, {"point": "intermediate 1", "what": "an adduct", "molecules": "Si₄H₁₁O₂⁻", "free_energy_at_25_C_kJ_per_mol": {"ωB97M-V": -42.6, "PBE0-D3(BJ)": -40.7, "r²SCAN-D4": -47.3, "LC-ωPBE-D3(BJ)": -30.1, "CCSD(T)": -35.6, "ωB97M-V in C-PCM": -73.8}, "energy_without_thermal_terms_by_ωB97M-V_kJ_per_mol": -83.7, "centre": "Si2", "centre's_charge": 0.84, "centre's_neighbours": [{"atoms": "Si2–Si5", "group": "SiH₃, which leaves", "length_ang": 2.36, "bond_order": 0.9, "charge": 0.27}, {"atoms": "Si2–O1", "group": "OH", "length_ang": 1.716, "bond_order": 0.65, "charge": -0.92, "hydrogen_bonds_accepted": 0, "angle_from_the_leaving_atom": 124}, {"atoms": "Si2–Si3", "group": "SiH₃", "length_ang": 2.532, "bond_order": 0.7, "charge": 0.12, "angle_from_the_leaving_atom": 88}, {"atoms": "Si2–Si4", "group": "SiH₃", "length_ang": 2.36, "bond_order": 0.9, "charge": 0.27, "angle_from_the_leaving_atom": 112}, {"atoms": "Si2–O6", "group": "OH", "length_ang": 1.792, "bond_order": 0.5, "charge": -0.98, "hydrogen_bonds_accepted": 0, "angle_from_the_leaving_atom": 97}]}, {"point": "saddle 2", "what": "Between the two ends of its descents, Si2–Si5 breaks.", "unstable_mode_per_cm": "103i", "that_mode_mostly_changes": ["Si2–Si5"], "free_energy_at_25_C_kJ_per_mol": {"ωB97M-V": -30.0, "PBE0-D3(BJ)": -28.4, "r²SCAN-D4": -34.8, "LC-ωPBE-D3(BJ)": -12.7, "CCSD(T)": -21.2, "ωB97M-V in C-PCM": -63.2}, "energy_without_thermal_terms_by_ωB97M-V_kJ_per_mol": -67.7, "centre": "Si2", "centre's_charge": 0.96, "centre's_neighbours": [{"atoms": "Si2–Si5", "group": "SiH₃, which leaves", "length_ang": 2.721, "bond_order": 0.51, "charge": -0.03}, {"atoms": "Si2–O1", "group": "OH", "length_ang": 1.7, "bond_order": 0.68, "charge": -0.91, "hydrogen_bonds_accepted": 0, "angle_from_the_leaving_atom": 88}, {"atoms": "Si2–Si3", "group": "SiH₃", "length_ang": 2.362, "bond_order": 0.88, "charge": 0.27, "angle_from_the_leaving_atom": 84}, {"atoms": "Si2–Si4", "group": "SiH₃", "length_ang": 2.413, "bond_order": 0.76, "charge": 0.21, "angle_from_the_leaving_atom": 180}, {"atoms": "Si2–O6", "group": "OH", "length_ang": 1.7, "bond_order": 0.68, "charge": -0.91, "hydrogen_bonds_accepted": 0, "angle_from_the_leaving_atom": 89}]}, {"point": "intermediate 2", "what": "an intermediate with the bond broken and a new group on the centre", "molecules": "Si₃H₈O₂ + SiH₃⁻", "free_energy_at_25_C_kJ_per_mol": {"ωB97M-V": -51.5, "PBE0-D3(BJ)": -45.3, "r²SCAN-D4": -53.2, "LC-ωPBE-D3(BJ)": -31.5, "CCSD(T)": -43.1, "ωB97M-V in C-PCM": -84.8}, "energy_without_thermal_terms_by_ωB97M-V_kJ_per_mol": -81.7, "centre": "Si2", "centre's_charge": 1.06, "centre's_neighbours": [{"atoms": "Si2–Si5", "group": "SiH₃, which leaves", "length_ang": 4.061, "bond_order": 0, "charge": -0.27}, {"atoms": "Si2–O1", "group": "OH", "length_ang": 1.672, "bond_order": 0.73, "charge": -0.91, "hydrogen_bonds_accepted": 0, "angle_from_the_leaving_atom": 104}, {"atoms": "Si2–Si3", "group": "SiH₃", "length_ang": 2.36, "bond_order": 0.92, "charge": 0.28, "angle_from_the_leaving_atom": 68}, {"atoms": "Si2–Si4", "group": "SiH₃", "length_ang": 2.346, "bond_order": 0.95, "charge": 0.35, "angle_from_the_leaving_atom": 149}, {"atoms": "Si2–O6", "group": "OH", "length_ang": 1.65, "bond_order": 0.79, "charge": -0.94, "hydrogen_bonds_accepted": 0, "angle_from_the_leaving_atom": 50}]}, {"point": "saddle 3", "what": "Between the two ends of its descents, H17 moves from O6 to Si5.", "unstable_mode_per_cm": "1125i", "that_mode_mostly_changes": ["O6–H17", "Si5–H17"], "free_energy_at_25_C_kJ_per_mol": {"ωB97M-V": -43.6, "PBE0-D3(BJ)": -41.7, "r²SCAN-D4": -56.6, "LC-ωPBE-D3(BJ)": -27.2, "CCSD(T)": -35.9, "ωB97M-V in C-PCM": -73.7}, "energy_without_thermal_terms_by_ωB97M-V_kJ_per_mol": -65.1, "centre": "Si2", "centre's_charge": 1.08, "centre's_neighbours": [{"atoms": "Si2–Si5", "group": "SiH₃, which leaves", "length_ang": 3.999, "bond_order": 0, "charge": -0.01}, {"atoms": "Si2–O1", "group": "OH", "length_ang": 1.682, "bond_order": 0.7, "charge": -0.92, "hydrogen_bonds_accepted": 0, "angle_from_the_leaving_atom": 109}, {"atoms": "Si2–Si3", "group": "SiH₃", "length_ang": 2.357, "bond_order": 0.92, "charge": 0.3, "angle_from_the_leaving_atom": 141}, {"atoms": "Si2–Si4", "group": "SiH₃", "length_ang": 2.362, "bond_order": 0.91, "charge": 0.28, "angle_from_the_leaving_atom": 70}, {"atoms": "Si2–O6", "group": "OH", "length_ang": 1.622, "bond_order": 0.89, "charge": -1.02, "hydrogen_bonds_accepted": 0, "angle_from_the_leaving_atom": 45}], "other_changing_bonds": [{"atoms": "Si5–H17", "length_ang": 1.846, "bond_order": 0.54}, {"atoms": "O6–H17", "length_ang": 1.233, "bond_order": 0.39}]}, {"point": "the products' complex", "molecules": "Si₃H₇O₂⁻ + SiH₄", "free_energy_at_25_C_kJ_per_mol": {"ωB97M-V": -127.4, "PBE0-D3(BJ)": -105.7, "r²SCAN-D4": -122.9, "LC-ωPBE-D3(BJ)": -110.3, "CCSD(T)": -121.7, "ωB97M-V in C-PCM": -144.5}, "energy_without_thermal_terms_by_ωB97M-V_kJ_per_mol": -156.8, "centre": "Si2", "centre's_charge": 1.12, "centre's_neighbours": [{"atoms": "Si2–Si5", "group": "SiH₄, which leaves", "length_ang": 4.372, "bond_order": 0, "charge": 0.56}, {"atoms": "Si2–O1", "group": "OH", "length_ang": 1.698, "bond_order": 0.66, "charge": -0.93, "hydrogen_bonds_accepted": 0}, {"atoms": "Si2–Si3", "group": "SiH₃", "length_ang": 2.377, "bond_order": 0.86, "charge": 0.23}, {"atoms": "Si2–Si4", "group": "SiH₃", "length_ang": 2.372, "bond_order": 0.87, "charge": 0.25}, {"atoms": "Si2–O6", "group": "O", "length_ang": 1.585, "bond_order": 1.07, "charge": -1.21, "hydrogen_bonds_accepted": 0}]}], "barrier": {"at_25_C_kJ_per_mol": {"ωB97M-V": 58.1, "PBE0-D3(BJ)": 66.7, "r²SCAN-D4": 65.8, "LC-ωPBE-D3(BJ)": 62.3, "CCSD(T)": 66.3, "ωB97M-V in C-PCM": 56.3}, "range_over_the_methods_kJ_per_mol": 10.4, "that_range_as_percent_of_ωB97M-V's_barrier": 18, "by_ωB97M-V_it_runs": "from the reactants' complex to saddle 1", "its_parts_by_ωB97M-V_kJ_per_mol": {"energy_in_a_vacuum": 39.3, "the_continuum": 13.2, "zero_point_energy": -0.3, "thermal_enthalpy": -3.4, "minus_T_times_entropy": 9.3}, "the_same_rise_by_the_structures'_B3LYP-D4_kJ_per_mol": 70.6}, "rates": [{"celsius": 25, "barrier_by_ωB97M-V_kJ_per_mol": 58.1, "log10_of_the_rate_per_second_with_1_mol_per_L_of_etchant": {"ωB97M-V": 2.6, "PBE0-D3(BJ)": 1.1, "r²SCAN-D4": 1.3, "LC-ωPBE-D3(BJ)": 1.9, "CCSD(T)": 1.2, "ωB97M-V in C-PCM": 2.9}, "log10_of_the_dilute_rate_constant_from_the_separate_reactants_by_ωB97M-V_L_per_mol_s": "so high that the reactants' meeting would limit it"}, {"celsius": 80, "barrier_by_ωB97M-V_kJ_per_mol": 59.3, "log10_of_the_rate_per_second_with_1_mol_per_L_of_etchant": {"ωB97M-V": 4.1, "PBE0-D3(BJ)": 2.8, "r²SCAN-D4": 3.0, "LC-ωPBE-D3(BJ)": 3.5, "CCSD(T)": 2.9, "ωB97M-V in C-PCM": 4.4}}], "net_reaction": {"about": "That bond's reaction with the neutral reagent, between separate molecules in the continuum with no explicit water, each at 1 mol/L but for water, which is pure. Against eight measured equilibria, ωB97M-V's net reactions are 28 kJ/mol (109%) too favourable for the four in which HF replaces a borate's OH, and 6 (47%) off on average for the rest.", "smiles": "O + O[Si]([SiH3])([SiH3])[SiH3] >> O[Si](O)([SiH3])[SiH3] + [SiH4]", "free_energy_at_25_C_kJ_per_mol": {"ωB97M-V": -99.7, "PBE0-D3(BJ)": -76.8, "r²SCAN-D4": -91.1, "LC-ωPBE-D3(BJ)": -84.8, "CCSD(T)": -93.1, "ωB97M-V in C-PCM": -104.0}, "energy_without_thermal_terms_by_ωB97M-V_kJ_per_mol": -84.3}, "other_saddles_or_held_points": {"about": "These are the structures' own B3LYP-D4 energies, with no thermal terms, above the reactants' complex. None is on the paths above.", "list": [{"between": ["the reactants' complex", "a side reaction's product"], "is_a_saddle": true, "energy_kJ_per_mol": 89.5, "changing_bonds_ang": ["Si–O 2.83", "Si–H 1.51"]}, {"between": ["the reactants' complex", "intermediate 2"], "is_a_saddle": true, "energy_kJ_per_mol": 90.4, "changing_bonds_ang": ["Si–Si 2.36", "Si–O 3.13"]}]}, "starts_in_the_search": 13818, "series": ["Si–SiH₃, with OH or SiH₃ on the centre, in which what changes is the number of SiH₃ groups on the centre", "Si(OH)–SiH₃, with SiH₃ or GeH₃ on the centre, in which what changes is the number of GeH₃ groups on the centre", "M(OH) with three M′H₃ groups, one of which leaves, in which what changes is the elements M and M′", "Si(SiH₃)(OH)R–SiH₃, in which what changes is the group R on the centre", "Si(SiH₃)₂(OH)–SiH₃ with each etchant"], "structures_ang": {"the separate cluster": ["O 1.769 0.957 -0.796", "Si 0.400 0.199 -0.180", "Si 0.738 -2.098 -0.523", "Si 0.139 0.630 2.121", "Si -1.545 0.896 -1.312", "H 1.812 1.925 -0.749", "H 1.955 -2.570 0.191", "H -0.440 -2.839 0.001", "H 0.890 -2.403 -1.970", "H 1.317 0.153 2.893", "H -0.026 2.088 2.373", "H -1.073 -0.075 2.619", "H -1.761 2.358 -1.143", "H -2.724 0.178 -0.758", "H -1.449 0.602 -2.767"], "the reactants' complex": ["O -0.669 0.538 1.704", "Si -0.027 0.408 0.238", "Si -0.722 2.076 -1.287", "Si -0.538 -1.631 -0.851", "Si 2.336 0.508 0.192", "O -1.871 -1.562 2.685", "H -1.386 -0.756 2.307", "H -0.366 3.450 -0.825", "H -2.199 2.067 -1.500", "H -0.088 1.890 -2.625", "H 0.073 -1.684 -2.212", "H -2.006 -1.830 -1.027", "H -0.032 -2.819 -0.103", "H 2.861 1.800 0.725", "H 2.962 -0.574 1.008", "H 2.863 0.365 -1.197", "H -1.191 -2.244 2.770"], "saddle 1": ["O -0.683 1.995 0.255", "Si -0.105 0.442 -0.050", "Si 1.358 0.923 -1.860", "Si -1.613 -1.139 -0.884", "Si 1.316 -0.485 1.569", "O -1.749 0.265 1.749", "H -1.262 1.833 1.038", "H 0.674 1.517 -3.050", "H 2.015 -0.330 -2.341", "H 2.466 1.865 -1.512", "H -2.971 -0.546 -1.031", "H -1.718 -2.339 -0.009", "H -1.233 -1.647 -2.241", "H 2.636 -0.906 1.011", "H 1.602 0.519 2.634", "H 0.727 -1.683 2.230", "H -1.461 -0.284 2.492"], "intermediate 1": ["O -1.241 -1.672 0.816", "Si -0.466 -0.519 -0.191", "Si 0.573 0.228 1.995", "Si -1.256 1.687 -0.471", "Si 1.719 -0.785 -1.041", "O -1.332 -1.238 -1.584", "H -1.828 -2.258 0.314", "H 1.355 -0.839 2.717", "H -0.423 0.659 3.040", "H 1.539 1.382 1.965", "H -2.372 1.976 0.483", "H -0.190 2.687 -0.163", "H -1.790 2.054 -1.822", "H 2.400 -1.952 -0.398", "H 1.861 -1.012 -2.515", "H 2.566 0.404 -0.723", "H -1.114 -0.803 -2.421"], "saddle 2": ["O -1.474 -1.306 0.098", "Si -0.505 0.090 0.132", "Si 1.811 -0.121 0.545", "Si -1.138 0.559 2.413", "Si 0.211 -0.445 -2.438", "O -1.118 1.589 -0.383", "H -1.400 -1.829 -0.717", "H 2.385 -1.341 -0.097", "H 2.223 -0.175 1.985", "H 2.527 1.048 -0.046", "H -0.420 1.755 2.966", "H -0.767 -0.554 3.348", "H -2.587 0.827 2.705", "H 1.570 0.060 -2.862", "H 0.336 -1.926 -2.721", "H -0.655 0.011 -3.595", "H -1.000 1.758 -1.332"], "intermediate 2": ["O 0.856 -0.035 2.168", "Si -0.276 -0.295 0.965", "Si 0.805 -1.248 -0.904", "Si -1.847 -1.735 1.947", "Si 0.635 2.496 -1.841", "O -1.068 1.089 0.541", "H 1.677 0.425 1.932", "H 2.063 -0.538 -1.258", "H 1.168 -2.661 -0.591", "H -0.083 -1.267 -2.097", "H -2.504 -1.098 3.121", "H -2.901 -2.091 0.959", "H -1.198 -2.994 2.403", "H 2.122 2.680 -1.553", "H 0.785 1.770 -3.174", "H 0.371 3.891 -2.403", "H -0.604 1.609 -0.215"], "saddle 3": ["O -1.241 1.712 1.097", "Si -0.639 0.756 -0.149", "Si -0.943 1.903 -2.186", "Si 1.653 0.613 0.400", "Si 0.206 -2.886 1.270", "O -1.344 -0.702 -0.248", "H -2.169 1.986 1.039", "H -2.390 2.093 -2.496", "H -0.313 3.254 -2.170", "H -0.340 1.145 -3.318", "H 1.894 0.059 1.762", "H 2.279 1.966 0.360", "H 2.388 -0.239 -0.574", "H -0.274 -4.320 1.201", "H 0.324 -2.692 2.766", "H 1.661 -3.050 0.888", "H -0.752 -1.597 0.358"], "the products' complex": ["O -2.829 0.617 1.227", "Si -1.560 -0.309 0.580", "Si 0.269 0.131 2.033", "Si -1.302 0.796 -1.503", "Si 2.400 -0.730 -1.223", "O -1.851 -1.862 0.453", "H 1.390 -1.785 -0.977", "H -0.132 -0.091 3.457", "H 0.773 1.534 1.957", "H 1.448 -0.753 1.795", "H -2.614 0.941 -2.203", "H -0.731 2.170 -1.381", "H -0.411 0.050 -2.438", "H 3.651 -1.058 -0.495", "H 2.686 -0.644 -2.677", "H 1.885 0.577 -0.748", "H -3.073 0.417 2.144"]}, "run_times": ["search by a learned potential (OrbMol-v2) plus a model of solvation, 3 runs (13 to 17 atoms): 21 to 850 s each on 16 vCPUs (AMD EPYC).", "convergence of saddles, with the descents to their ends, by B3LYP-D4 in C-PCM water, in PySCF, 4 runs (17 atoms): 250 to 788 s each on 8 vCPUs (AMD EPYC).", "relaxation of the lowest candidates by B3LYP-D4 in C-PCM water, in PySCF, 4 runs (17 atoms): 184 to 213 s each on 8 vCPUs (AMD EPYC, Intel Xeon).", "vibrations by B3LYP-D4 in C-PCM water, in PySCF, 8 runs (15 to 17 atoms): 125 to 232 s each on 16 vCPUs (AMD EPYC, Intel Xeon).", "def2-TZVPD single points in PySCF, in four functionals in SMD water, and in ωB97M-V also in C-PCM and a vacuum, 13 runs (2 to 17 atoms): 11 to 340 s each on 4 vCPUs (AMD EPYC, Intel Xeon).", "relaxation of the lowest candidates by B3LYP-D4 in C-PCM water, in PySCF, 5 runs (2 to 15 atoms): 13 to 83 s each on 4 vCPUs (AMD EPYC).", "search by a learned potential (OrbMol-v2) plus a model of solvation, 3 runs (2 to 5 atoms): 10 to 16 s each on 4 vCPUs (AMD EPYC).", "vibrations by B3LYP-D4 in C-PCM water, in PySCF, 4 runs (2 to 13 atoms): 4 to 368 s each on 4 vCPUs (AMD EPYC)."]}